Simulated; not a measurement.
{"material": "amorphous As₂₄Te₇₆", "family": "infrared chalcogenide glasses", "design": {"base": "Te", "second": "As", "second_percent": 24, "third": null, "third_percent": 0, "fourth": null, "fourth_percent": 0}, "nominal_atomic_percent": {"As": 24.0, "Te": 76.0}, "method": "One cell of this glass. A learned potential (a NEP) made a melt of about 100 atoms at 1400 K. The DFT code then cooled it on r²SCAN+rVV10's own forces, from 1200 to 300 K at 14 K/ps under 0.3 GPa, at Γ, with large-core PAW datasets, a cutoff of 300 eV, a smearing of 0.15 eV, steps of 12 fs and a loose convergence of the electrons. It then relaxed the atoms and the volume at 0 K, with its usual datasets. One cell's values scatter about the glass's. The load was chosen to bring six trial glasses near their measured densities when a learned potential cooled them. So fast a quench leaves more disorder than a real glass has, and the composition may really crystallise or unmix. The DFT code calculated the cells in r²SCAN+rVV10 at Γ, without spin. A cell counts as relaxed if no force is over 0.15 eV/Å. A learned potential proposes how the ions follow a strain or a field, and directions in which it slides are pinned. That can leave one cell's modulus a fifth too high. The moduli are Voigt's averages, an upper bound. Neighbours are counted within 0.4 Å of the sum of their covalent radii but not across four-membered rings, and their means are over the atoms. The mean bond length averages each kind of bond's median. The formation energy is from the elements' crystals, in the same build and at the same cutoff but on their own k-meshes, with no correction. The electrons' responses are plain r²SCAN's. ε∞ and the Born charges are by perturbation theory, on a shifted 2×2×2 mesh. The spectrum is the DFT code's, of independent electrons on a 2×2×2 mesh, with the empty bands raised by HSE06's shift. Tauc's line is fitted where α is 100,000 to 400,000 per cm. The index is at 1550 nm, from that spectrum alone. The index leaves out the defects' absorption, below the Tauc gap or under 0.25 eV in r²SCAN. From that cut up to the foot of the range of Tauc's fit, or to 0.2 eV above the cut if that is higher, ε₂ is capped by a curve of Tauc's form, (1 − cut/E)², which is scaled to meet the spectrum there, so that ε₂ falls to zero with no step. That shape is a choice. The cut, and the share of ε₂ that the cap keeps, are the whole glass's. A nearly gapless cell's index can be a fifth from the others'. In plain r²SCAN this cell's gap is 0.72 eV at Γ, but 0.64 eV on the spectrum's mesh, so a gap at Γ overstates its band gap.", "check_against_measurements": "None of these values has been checked against measurements.", "atoms_in_the_cell": {"As": 24, "Te": 76}, "density_g_per_cm3": 5.291, "youngs_modulus_gpa": null, "mean_coordination": 2.26, "mean_bond_length_angstrom": 2.687, "formation_energy_ev_per_atom": 0.112, "static_dielectric_constant": 19.408, "refractive_index": 3.801, "tauc_gap_ev": 0.872, "bulk_modulus_gpa": null, "shear_modulus_gpa": null, "electronic_dielectric_constant": 13.358, "hse06_gap_between_levels_at_gamma_ev": 1.054, "failures": [], "structure_relaxed_by_dft": {"cubic_cell_side_angstrom": 15.337, "positions_angstrom": {"As": [[11.15, 8.495, 14.175], [5.265, 5.711, 7.867], [4.468, 5.809, 1.011], [1.54, 13.248, 7.861], [13.533, 10.138, 11.432], [10.34, 1.771, 5.949], [12.357, 10.85, 9.361], [12.457, 8.516, 5.825], [4.408, 0.456, 3.823], [6.933, 11.572, 4.79], [11.53, 5.99, 8.858], [14.718, 2.519, 2.45], [0.894, 10.317, 4.49], [0.781, 0.541, 3.051], [5.323, 2.217, 12.063], [8.404, 10.708, 0.267], [4.857, 15.135, 11.939], [7.368, 3.524, 14.854], [5.405, 4.928, 14.189], [9.969, 14.444, 12.821], [15.281, 14.843, 0.878], [0.517, 7.193, 11.606], [5.831, 9.239, 8.137], [2.991, 11.973, 0.224]], "Te": [[6.285, 10.886, 10.097], [8.644, 13.216, 1.106], [1.894, 12.175, 12.195], [11.578, 0.401, 7.834], [8.496, 2.495, 3.229], [8.433, 10.377, 6.578], [1.675, 8.698, 2.56], [2.457, 7.868, 13.352], [14.99, 10.592, 14.668], [14.221, 5.647, 8.646], [9.248, 4.657, 13.308], [11.846, 12.839, 1.385], [14.444, 11.755, 1.78], [13.05, 4.098, 12.11], [7.221, 8.969, 12.431], [5.08, 6.748, 11.612], [11.079, 5.887, 14.957], [7.375, 9.256, 3.577], [9.11, 10.998, 13.108], [3.453, 3.079, 10.447], [0.964, 4.577, 3.117], [11.36, 7.279, 11.135], [2.07, 9.328, 6.652], [4.304, 10.966, 6.8], [0.932, 14.827, 11.748], [1.979, 6.013, 0.146], [13.029, 12.271, 12.842], [7.072, 6.088, 9.723], [6.711, 0.448, 2.572], [11.008, 13.261, 6.864], [10.358, 6.95, 6.338], [13.767, 8.066, 14.511], [8.78, 1.049, 11.513], [2.301, 12.544, 4.174], [0.615, 10.699, 10.338], [10.613, 3.639, 9.546], [10.159, 6.935, 3.595], [0.217, 4.894, 12.848], [10.732, 9.707, 1.124], [2.439, 3.781, 5.326], [6.039, 14.523, 14.209], [7.677, 4.762, 1.759], [14.873, 12.976, 6.097], [5.259, 11.902, 14.133], [8.761, 12.4, 8.46], [14.993, 14.287, 9.385], [13.978, 1.883, 10.739], [3.837, 2.819, 14.138], [11.476, 13.594, 10.846], [4.727, 3.111, 8.012], [12.057, 0.197, 2.285], [9.239, 12.283, 3.653], [7.538, 7.588, 14.978], [4.338, 11.802, 2.482], [5.433, 7.436, 4.312], [8.753, 3.11, 7.589], [6.836, 14.962, 10.206], [10.721, 1.707, 0.362], [14.393, 0.116, 5.049], [12.286, 3.516, 5.514], [2.473, 14.556, 0.026], [5.075, 14.859, 6.2], [10.178, 9.499, 9.915], [13.779, 9.012, 8.054], [11.951, 0.672, 13.488], [6.949, 5.684, 5.857], [14.59, 2.976, 8.206], [14.315, 6.758, 5.198], [14.387, 7.802, 2.622], [4.788, 3.019, 4.15], [11.427, 4.436, 3.08], [2.643, 0.201, 7.302], [0.035, 2.014, 15.295], [3.785, 8.738, 9.989], [5.038, 8.333, 0.553], [1.895, 6.63, 9.409]]}}, "notes_on_the_results": {"why_null": "Values of youngs_modulus_gpa, bulk_modulus_gpa and shear_modulus_gpa that aren't known to be sound are left out."}, "run_times": ["melt and quench on a learned NEP in LAMMPS, and an anneal on PET-MAD-S 1.6, of which only 4 hot melts are used here, 6 runs (100 atoms): 1,026 to 1,107 s each on 4 vCPUs (AMD EPYC).", "r²SCAN+rVV10 dynamics in the DFT code, for one of a quench's four stages, 16 runs (100 atoms): 150 to 212 s each on one H200.", "r²SCAN+rVV10 relaxation, 4 runs (100 atoms): 163 to 483 s each on 8 vCPUs (AMD EPYC).", "r²SCAN optical spectrum and HSE06 levels in the DFT code, 4 runs (100 atoms): 212 to 269 s each on 16 vCPUs (AMD EPYC, Intel Xeon).", "r²SCAN+rVV10 elastic constants in the DFT code, with the ions' moves proposed by the learned potential PET-MAD-S 1.6, 4 runs (100 atoms): 321 to 893 s each on 16 vCPUs (AMD EPYC, Intel Xeon).", "r²SCAN response to a field in the DFT code, 4 runs (100 atoms): 413 to 1,176 s each on 16 vCPUs (AMD EPYC, Intel Xeon).", "r²SCAN+rVV10 force constants in the DFT code, along moves proposed by the learned potential PET-MAD-S 1.6, 4 runs (100 atoms): 145 to 242 s each on 16 vCPUs (Intel Xeon)."]}